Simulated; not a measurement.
{"formula": "LuCo3B2", "space_group": "P6/mmm", "property": "sound speeds, the Debye temperature, and rough estimates of the thermal conductivity", "method": {"name": "Christoffel's equation for sound, starting from the crystal as relaxed in optB88-vdW", "program": "VASP 6.6.1", "run_in": "optB88-vdW", "by_quantity": ["Debye temperature, longitudinal speed of sound, transverse speed of sound: optB88-vdW, from the elastic constants"], "in_general": "The elastic constants, from strained cells in the ground state's own method, give the speeds and the Debye temperature. Cahill's model gives the conductivity of a glass, and Slack's formula a rough one for the crystal, with no scattering calculated and the anharmonicity guessed from Poisson's ratio. In our test on 51 measured crystals, with r²SCAN's elastic constants, Slack's was typically off by a factor of 2.6, either way. The ground state's own program gives the stresses. Our own scripts fit the elastic constants to them, and apply the published formulas."}, "structure": {"cell": {"a": 4.938, "c": 3.017}, "sites": [["Lu", "1a", 0, 0, 0], ["Co", "3g", 0.5, 0, 0.5], ["B", "2c", "1/3", "2/3", 0]], "relaxed_in": "optB88-vdW", "starting_structure": "a measured one from the Crystallography Open Database"}, "values": {"longitudinal_sound_speed_of_a_polycrystal_in_km/s": 6.3, "shear_sound_speed_of_a_polycrystal_in_km/s": 3.61, "Debye_mean_of_the_sound_speeds_in_km/s": 4.0, "highest_sound_speed_in_any_direction_in_km/s": 6.4, "lowest_sound_speed_in_any_direction_in_km/s": 3.27, "acoustic_impedance_of_a_polycrystal_in_MRayl": 61.3, "Debye_temperature_from_the_elastic_constants_in_K": 542, "least_lattice_thermal_conductivity_at_300_K_by_Cahill's_model_in_W/(m_K)": 1.28, "lattice_thermal_conductivity_at_300_K_by_Slack's_formula_in_W/(m_K)": null}, "notes_on_the_results": {"notes": ["Sound, from the elastic constants by VASP's optB88-vdW: in a polycrystal 6.30 km/s lengthwise and 3.61 in shear, from a bulk modulus of 217 GPa, a shear modulus of 127 GPa and a density of 9.73 g/cm³. Its acoustic impedance is 61.3 MRayl.", "The three waves' speeds in km/s are 6.36, 3.84 and 3.67 along a; 5.87, 3.67 and 3.67 along c. Over all directions they range from 3.27 to 6.40.", "Debye temperature: 542 K, from a mean speed of 4.00 km/s, which is over the single crystal's directions and weights the slowest waves most.", "Cahill's model gives 1.28 W/(m K) at 300 K for the conductivity that its lattice would have as a glass, which is roughly the least that it could have.", "In optB88-vdW it is a metal, whose electrons carry and scatter heat, so Slack's estimate is left out."]}, "run_times": {"this_calculation": ["The learned potential PET-OMat, finite-difference Hessian to precondition DFT's relaxation, 4 runs (6 atoms): 1 to 11 s each on 4 vCPUs (Intel Xeon), summing to 22 s.", "VASP, optB88-vdW relaxation in a fixed cell for the elastic constants, 4 runs (6 atoms, 4,312 k-points): from 72 s (1 step) to 14 min (2 steps) on 16 vCPUs (AMD EPYC), summing to 28 min.", "Together these used 7.5 vCPU-hours."]}}